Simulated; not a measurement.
{"formula": "GaN", "space_group": "P6_3mc", "property": "the optical frequencies, with the atoms that move in each", "method": {"name": "lattice dynamics at Γ, starting from the crystal as relaxed in r²SCAN+rVV10", "program": "our DFT code", "run_in": "r²SCAN+rVV10", "as_run": ["Our DFT code calculated the vibrations at Γ from displacements in r²SCAN+rVV10, for the relaxed crystal."], "in_general": "The harmonic frequencies at the zone centre of the primitive cell are calculated in the ground state's own method and magnetic order, for a metal or an insulator. They leave out the longitudinal shift, anharmonicity and the rest of the zone, so they can't show that a crystal is stable. Against 15 or more crystals' measurements, r²SCAN's and HSE06's highest frequency was typically 2 or 3% off, more if soft. Our DFT code gives the force constants, or VASP the forces on displaced atoms, from which our own scripts take them. The scripts impose the crystal's symmetry and the acoustic sum rule, and find the modes."}, "notes": ["Our DFT code calculated the vibrations at Γ from displacements in r²SCAN+rVV10, for the relaxed crystal."], "structure": {"cell": {"a": 3.176, "c": 5.173}, "sites": [["Ga", "2b", "1/3", "2/3", 0], ["N", "2b", "1/3", "2/3", 0.3768]], "relaxed_in": "r²SCAN+rVV10", "starting_structure": "a calculated one from the Materials Project"}, "values": {"lowest_optical_vibration_at_Γ_in_cm⁻¹": 141, "highest_vibration_at_Γ_without_the_longitudinal_shift_in_cm⁻¹": 701}, "notes_on_the_results": {"notes": ["Optical vibrations at Γ in cm⁻¹, each with the element that has the largest share of its kinetic energy: 141 (×2, 88% Ga), 337 (100% Ga), 536 (83% N), 559 (×2, 83% N), 570 (×2, 88% N), 701 (100% N). In a polar crystal these are the transverse frequencies.", "Each element's frequency in cm⁻¹, if one of its atoms moved in every primitive cell, all in step, with the other atoms held, as a root mean square over sites and directions: Ga 251 and N 552. That leaves out the forces between an atom and its own copies, the nearest 3.2 Å away, so an atom that moved alone could be far faster. The root mean square of all the frequencies at Γ, with the three acoustic ones as zero, is 429 cm⁻¹."]}, "run_times": {"this_calculation": ["Our DFT code, r²SCAN+rVV10 finite-difference Γ-point phonons with their ground state (4 atoms, 486 k-points): 56 s on 4 vCPUs (Intel Xeon)."]}}